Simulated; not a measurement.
{"formula": "Zn3BeS4", "space_group": "I-42m", "property": "phonon spectrum", "method": {"name": "harmonic phonons by finite displacements in r²SCAN", "program": "The DFT code for the forces and phonopy 4.13 for the interpolation, with our own scripts for the force constants and sums", "known_error": "In our tests of r²SCAN on insulators without moments, the highest optical frequency at Γ, without any longitudinal shift, was typically 1.3% from the measured one (91 crystals) and the entropy at 298 K 1.2% (62), with nine in ten within about 6 and 4%, but one soft polar mode was 30% too low."}, "notes": ["The force constants are from frozen waves at 4 distinct wavevectors, on a superlattice that is at least 10 Å across.", "The LO–TO splitting is from Born charges and ε∞ found by perturbation theory with r²SCAN.", "The optical frequencies at Γ are without the shift of the longitudinal modes.", "The sums over the modes are given whether or not the crystal survives to each temperature, and leave out anharmonicity and thermal expansion.", "An instability between the calculated wavevectors could be missed, as could a weak one to a uniform strain.", "The Debye temperature is that of a Debye spectrum with the same mean frequency, and can lie far from the usual one, which rests on the sound waves.", "The dispersion's lines are in the reciprocal axes of the conventional cell, and run from Γ up to the wave that doubles the primitive cell. A point with * is interpolated, which is least sure for the lowest branches, and can make a real mode imaginary. At ζ = 0 the longitudinal modes have their shift for that direction.", "Wavevectors q are in the reciprocal axes of the conventional cell.", "The remaining notes are on the crystal's structure and ground state.", "The gap in r²SCAN is typically 20 to 30% too narrow, by our tests."], "values": {"has_imaginary_modes": false, "highest_frequency_cm-1": 551, "optical_frequencies_at_gamma_cm-1": [105, 105, 112, 140, 148, 148, 246, 246, 261, 309, 312, 312, 312, 314, 314, 318, 340, 359, 497, 497, 515], "highest_longitudinal_frequency_at_gamma_cm-1": 551, "frequencies_at_zone_boundary_cm-1": {"q = (1/2, 1/2, 0)": [78, 78, 85, 87, 91, 112, 130, 137, 181, 240, 259, 260, 294, 295, 300, 305, 309, 322, 349, 349, 352, 508, 515, 524], "q = (1/2, 0, 1/2)": [83, 91, 100, 100, 108, 125, 143, 143, 163, 233, 252, 253, 286, 304, 309, 314, 323, 324, 334, 348, 352, 500, 511, 530], "q = (0, 0, 1)": [83, 83, 90, 90, 97, 116, 132, 132, 150, 232, 265, 265, 301, 301, 307, 311, 311, 326, 332, 344, 355, 509, 509, 550]}, "dispersion_cm-1": {"(ζ, 0, 0)": {"ζ = 0": [0, 0, 0, 105, 105, 112, 140, 148, 149, 246, 261, 269, 309, 312, 312, 312, 314, 318, 330, 340, 359, 497, 515, 537], "ζ = 1/4*": [54, 60, 82, 101, 109, 114, 132, 145, 153, 246, 254, 261, 294, 309, 311, 316, 319, 325, 327, 346, 356, 502, 507, 534], "ζ = 1/2*": [83, 93, 94, 99, 113, 127, 140, 147, 156, 237, 250, 254, 287, 305, 308, 316, 321, 327, 330, 349, 352, 502, 511, 527], "ζ = 3/4*": [85, 90, 97, 100, 101, 124, 126, 138, 162, 236, 252, 262, 295, 304, 308, 313, 319, 325, 327, 347, 352, 509, 517, 531], "ζ = 1": [83, 83, 90, 90, 97, 116, 132, 132, 150, 232, 265, 265, 301, 301, 307, 311, 311, 326, 332, 344, 355, 509, 509, 550]}, "(ζ, ζ, 0)": {"ζ = 0": [0, 0, 0, 105, 105, 112, 140, 148, 149, 246, 261, 269, 309, 312, 312, 312, 314, 318, 330, 340, 359, 497, 515, 537], "ζ = 1/8*": [32, 44, 65, 102, 110, 112, 134, 141, 156, 248, 257, 262, 301, 308, 312, 314, 315, 321, 334, 344, 358, 500, 510, 535], "ζ = 1/4*": [57, 81, 93, 105, 109, 115, 126, 132, 164, 240, 252, 262, 292, 301, 308, 312, 314, 327, 340, 349, 354, 506, 508, 527], "ζ = 3/8*": [76, 84, 90, 92, 102, 116, 125, 135, 174, 237, 257, 261, 294, 296, 300, 307, 312, 326, 346, 351, 352, 512, 512, 520], "ζ = 1/2": [78, 78, 85, 87, 91, 112, 130, 137, 181, 240, 259, 260, 294, 295, 300, 305, 309, 322, 349, 349, 352, 508, 515, 524]}, "(0, 0, ζ)": {"ζ = 0": [0, 0, 0, 105, 105, 112, 141, 148, 148, 246, 246, 290, 309, 312, 312, 312, 314, 314, 330, 340, 359, 497, 497, 551], "ζ = 1/4*": [29, 29, 44, 104, 104, 110, 140, 145, 145, 249, 249, 282, 310, 310, 310, 314, 314, 314, 330, 343, 357, 499, 499, 551], "ζ = 1/2*": [54, 54, 84, 100, 100, 105, 138, 139, 139, 256, 256, 263, 307, 307, 309, 313, 313, 317, 331, 349, 353, 503, 503, 551], "ζ = 3/4*": [73, 73, 95, 95, 100, 111, 134, 134, 142, 243, 262, 262, 303, 303, 307, 312, 312, 323, 331, 347, 353, 507, 507, 550], "ζ = 1": [83, 83, 90, 90, 97, 116, 132, 132, 150, 232, 265, 265, 301, 301, 307, 311, 311, 326, 332, 344, 355, 509, 509, 550]}}, "density_of_states": {"bin_width_cm-1": 40, "percent_of_modes": [0, 4, 18, 12, 3, 2, 11, 20, 17, 0, 0, 0, 8, 4]}, "mean_frequency_cm-1": 258, "mean_frequency_by_element_cm-1": {"Zn": 153, "Be": 472, "S": 283}, "debye_temperature_of_the_mean_frequency_K": 495, "widest_gap_cm-1": 138, "branch_groups": [{"branches": 9, "range_cm-1": [0, 185], "kinetic_energy_percent": {"Zn": 77, "S": 21}}, {"branches": 12, "range_cm-1": [232, 359], "kinetic_energy_percent": {"S": 81, "Zn": 17}}, {"branches": 3, "range_cm-1": [497, 551], "kinetic_energy_percent": {"Be": 86, "S": 14}}], "zero_point_energy_meV_per_atom": 48.0, "vibrational_free_energy_meV_per_atom": {"50 K": 48, "100 K": 45, "200 K": 32, "298 K": 10, "600 K": -97, "1000 K": -297}, "vibrational_entropy_J_per_K_mol_atoms": {"50 K": 2.1, "100 K": 7.2, "200 K": 17.5, "298 K": 25.5, "600 K": 41.5, "1000 K": 54.0}, "isochoric_heat_capacity_J_per_K_mol_atoms": {"50 K": 4.6, "100 K": 10.8, "200 K": 18.4, "298 K": 21.5, "600 K": 24.0, "1000 K": 24.6}, "isochoric_specific_heat_at_298_K_J_per_g_K": 0.515, "mean_on_site_force_constant_N_per_m": {"Zn": 117, "Be": 125, "S": 167}, "rms_displacement_along_one_axis_at_298_K_Å": {"Zn": 0.096, "Be": 0.094, "S": 0.083}, "rms_displacement_along_one_axis_at_0_K_Å": {"Zn": 0.046, "Be": 0.068, "S": 0.048}, "rms_displacement_by_axis_at_298_K_Å": {"Zn": {"c": 0.096, "perpendicular to c": 0.096}, "Be": {"c": 0.093, "perpendicular to c": 0.094}, "S": {"c": 0.082, "perpendicular to c": 0.083}}}, "structure": {"cell": {"a": 5.262, "c": 10.485}, "sites": [["Zn", "2a", 0, 0, 0], ["Zn", "4d", 0, 0.5, 0.25], ["Be", "2b", 0, 0, 0.5], ["S", "8i", 0.2329, 0.2329, 0.382]], "relaxed_in": "r²SCAN", "starting_structure": "a calculated one from the Alexandria database"}, "ground_state": {"method": "r²SCAN", "program": "dft", "energy_above_hull_meV_per_atom": 12, "magnetic_order": "none"}, "notes_on_the_results": {"notes": ["The zone's boundary is listed only where a wave doubles the cell. The softest mode there has 77% of its kinetic energy on Zn and 23% on S, and moves the atoms mostly perpendicular to c. Zn moves furthest."]}, "run_times": {"this_property": ["r²SCAN single point, 35 runs: from 10 s (8 atoms, 128 k-points) to 26 s (16 atoms, 64 k-points) on 4 vCPUs, summing to 12 min.", "r²SCAN DFPT permittivity and Born charges with their ground state (8 atoms, 75 k-points, further k-points of its own for the field's response): 20 s on 4 vCPUs (Intel Xeon).", "phonopy, phonon spectrum and thermal properties from given force constants (8 atoms): 3 s on 4 vCPUs (AMD EPYC).", "phonopy, phonon density of states from given force constants (8 atoms): 2 s on 4 vCPUs (AMD EPYC).", "phonopy, phonon dispersion from given force constants (8 atoms): 2 s on 4 vCPUs (AMD EPYC).", "Together these used 49 vCPU-minutes."]}}